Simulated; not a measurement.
{"series": "insertion in a surface bond, as the face changes (reaction: GaCH₃(g) + H* → GaH(CH₃)*; crystal: AlN; cover of the other sites: H)", "what_changes": "the face", "about": "These values are gathered from the members' own records, and the series may have further members that aren't given here. A pair of members is compared in the methods that have both. The methods disagree on it if two put it in opposite orders, each by more than any stated margin, and it's otherwise too close to tell if one is within that margin. Signs are counted likewise. A percentage is null where the mean size is within the margin. Agreement between methods doesn't show that they're right.", "quantities": [{"quantity": "the barrier from the lowest earlier minimum on the surface to the saddle, in eV", "methods_and_checks": ["Plane-wave PAW DFT on slabs in the DFT code, with no zero-point terms. A learned potential proposed the structures, r²SCAN+rVV10 converged them, and any other method is a single point on those. This sort of step hasn't been checked against measurements. Where 17 of our saddles' energies from the gas were set against experiments, mostly for small molecules on silicon and metals, r²SCAN+rVV10 was off by 0.38 eV on average (70% of their mean size), and too low in 16. On the same structures the error was 0.30 eV (55%) in rev-vdW-DF2, 0.28 eV (51%) in RPBE. RPBE has no dispersion term, so can put a state that dispersion binds, as it does a large adsorbed molecule, far too high. The methods' agreement is therefore also counted without it."], "members": [{"member": "(000-1), at a surface N atom, with one top atom in four uncovered", "r²SCAN+rVV10": 1.06, "HSE06-D3(BJ)": 1.18, "rev-vdW-DF2": 1.07, "RPBE": 1.05, "ωB97M-V": 1.36}, {"member": "(0001), at a surface Al atom, with one top atom in four uncovered", "note": "Its own record lists a doubt. Its saddle is very loose, or another motion's.", "r²SCAN+rVV10": 1.43, "HSE06-D3(BJ)": 1.49, "rev-vdW-DF2": 1.41, "RPBE": 1.41, "ωB97M-V": 1.58}], "agreement": {"margin": 0.03, "all methods but RPBE": {"on_each_member's_sign": {"agree": 2, "disagree": 0}, "on_each_pair's_order": {"agree": 1, "disagree": 0}}, "all methods": {"on_each_member's_sign": {"agree": 2, "disagree": 0}, "on_each_pair's_order": {"agree": 1, "disagree": 0}}, "HSE06-D3(BJ) against r²SCAN+rVV10": {"on_each_member's_sign": {"agree": 2, "disagree": 0}, "on_each_pair's_order": {"agree": 1, "disagree": 0}, "mean_difference": 0.09, "mean_absolute_difference_as_percent_of_the_mean_size": 7.2, "mean_absolute_difference_in_changes_between_members_as_percent_of_their_mean_size": 16.2}, "rev-vdW-DF2 against r²SCAN+rVV10": {"on_each_member's_sign": {"agree": 2, "disagree": 0}, "on_each_pair's_order": {"agree": 1, "disagree": 0}, "mean_difference": -0.005, "mean_absolute_difference_as_percent_of_the_mean_size": 1.2, "mean_absolute_difference_in_changes_between_members_as_percent_of_their_mean_size": 8.1}, "ωB97M-V against r²SCAN+rVV10": {"on_each_member's_sign": {"agree": 2, "disagree": 0}, "on_each_pair's_order": {"agree": 1, "disagree": 0}, "mean_difference": 0.225, "mean_absolute_difference_as_percent_of_the_mean_size": 18.1, "mean_absolute_difference_in_changes_between_members_as_percent_of_their_mean_size": 40.5}, "RPBE against r²SCAN+rVV10": {"on_each_member's_sign": {"agree": 2, "disagree": 0}, "on_each_pair's_order": {"agree": 1, "disagree": 0}, "mean_difference": -0.015, "mean_absolute_difference_as_percent_of_the_mean_size": 1.2, "mean_absolute_difference_in_changes_between_members_as_percent_of_their_mean_size": 2.7}}}, {"quantity": "the largest rise on the whole way from the reactants to the products, any desorption included, in eV", "methods_and_checks": ["Plane-wave PAW DFT on slabs in the DFT code, with no zero-point terms. A learned potential proposed the structures, r²SCAN+rVV10 converged them, and any other method is a single point on those. This sort of step hasn't been checked against measurements. Where 17 of our saddles' energies from the gas were set against experiments, mostly for small molecules on silicon and metals, r²SCAN+rVV10 was off by 0.38 eV on average (70% of their mean size), and too low in 16. On the same structures the error was 0.30 eV (55%) in rev-vdW-DF2, 0.28 eV (51%) in RPBE. RPBE has no dispersion term, so can put a state that dispersion binds, as it does a large adsorbed molecule, far too high. The methods' agreement is therefore also counted without it."], "members": [{"member": "(000-1), at a surface N atom, with one top atom in four uncovered", "r²SCAN+rVV10": 1.06, "HSE06-D3(BJ)": 1.18, "rev-vdW-DF2": 1.07, "RPBE": 1.05, "ωB97M-V": 1.36}, {"member": "(0001), at a surface Al atom, with one top atom in four uncovered", "note": "Its own record lists a doubt. Its saddle is very loose, or another motion's.", "r²SCAN+rVV10": 1.43, "HSE06-D3(BJ)": 1.49, "rev-vdW-DF2": 1.41, "RPBE": 1.41, "ωB97M-V": 1.58}], "agreement": {"margin": 0.03, "all methods but RPBE": {"on_each_member's_sign": {"agree": 2, "disagree": 0}, "on_each_pair's_order": {"agree": 1, "disagree": 0}}, "all methods": {"on_each_member's_sign": {"agree": 2, "disagree": 0}, "on_each_pair's_order": {"agree": 1, "disagree": 0}}, "HSE06-D3(BJ) against r²SCAN+rVV10": {"on_each_member's_sign": {"agree": 2, "disagree": 0}, "on_each_pair's_order": {"agree": 1, "disagree": 0}, "mean_difference": 0.09, "mean_absolute_difference_as_percent_of_the_mean_size": 7.2, "mean_absolute_difference_in_changes_between_members_as_percent_of_their_mean_size": 16.2}, "rev-vdW-DF2 against r²SCAN+rVV10": {"on_each_member's_sign": {"agree": 2, "disagree": 0}, "on_each_pair's_order": {"agree": 1, "disagree": 0}, "mean_difference": -0.005, "mean_absolute_difference_as_percent_of_the_mean_size": 1.2, "mean_absolute_difference_in_changes_between_members_as_percent_of_their_mean_size": 8.1}, "ωB97M-V against r²SCAN+rVV10": {"on_each_member's_sign": {"agree": 2, "disagree": 0}, "on_each_pair's_order": {"agree": 1, "disagree": 0}, "mean_difference": 0.225, "mean_absolute_difference_as_percent_of_the_mean_size": 18.1, "mean_absolute_difference_in_changes_between_members_as_percent_of_their_mean_size": 40.5}, "RPBE against r²SCAN+rVV10": {"on_each_member's_sign": {"agree": 2, "disagree": 0}, "on_each_pair's_order": {"agree": 1, "disagree": 0}, "mean_difference": -0.015, "mean_absolute_difference_as_percent_of_the_mean_size": 1.2, "mean_absolute_difference_in_changes_between_members_as_percent_of_their_mean_size": 2.7}}}, {"quantity": "the saddle's energy from the gas, in eV", "methods_and_checks": ["Plane-wave PAW DFT on slabs in the DFT code, with no zero-point terms. A learned potential proposed the structures, r²SCAN+rVV10 converged them, and any other method is a single point on those. This sort of step hasn't been checked against measurements. Where 17 of our saddles' energies from the gas were set against experiments, mostly for small molecules on silicon and metals, r²SCAN+rVV10 was off by 0.38 eV on average (70% of their mean size), and too low in 16. On the same structures the error was 0.30 eV (55%) in rev-vdW-DF2, 0.28 eV (51%) in RPBE. RPBE has no dispersion term, so can put a state that dispersion binds, as it does a large adsorbed molecule, far too high. The methods' agreement is therefore also counted without it."], "members": [{"member": "(000-1), at a surface N atom, with one top atom in four uncovered", "r²SCAN+rVV10": -0.22, "HSE06-D3(BJ)": -0.19, "rev-vdW-DF2": -0.01, "RPBE": 0.62, "ωB97M-V": 0.19}, {"member": "(0001), at a surface Al atom, with one top atom in four uncovered", "note": "Its own record lists a doubt. Its saddle is very loose, or another motion's.", "r²SCAN+rVV10": -1.5, "HSE06-D3(BJ)": -1.5, "rev-vdW-DF2": -1.12, "RPBE": -0.65, "ωB97M-V": -1.07}], "agreement": {"margin": 0.03, "all methods but RPBE": {"on_each_member's_sign": {"agree": 1, "disagree": 1}, "on_each_pair's_order": {"agree": 1, "disagree": 0}}, "all methods": {"on_each_member's_sign": {"agree": 1, "disagree": 1}, "on_each_pair's_order": {"agree": 1, "disagree": 0}}, "HSE06-D3(BJ) against r²SCAN+rVV10": {"on_each_member's_sign": {"agree": 2, "disagree": 0}, "on_each_pair's_order": {"agree": 1, "disagree": 0}, "mean_difference": 0.015, "mean_absolute_difference_as_percent_of_the_mean_size": 1.7, "mean_absolute_difference_in_changes_between_members_as_percent_of_their_mean_size": 2.3}, "rev-vdW-DF2 against r²SCAN+rVV10": {"on_each_member's_sign": {"agree": 1, "disagree": 0, "too_close_to_tell": 1}, "on_each_pair's_order": {"agree": 1, "disagree": 0}, "mean_difference": 0.295, "mean_absolute_difference_as_percent_of_the_mean_size": 34.3, "mean_absolute_difference_in_changes_between_members_as_percent_of_their_mean_size": 13.3}, "ωB97M-V against r²SCAN+rVV10": {"on_each_member's_sign": {"agree": 1, "disagree": 1}, "on_each_pair's_order": {"agree": 1, "disagree": 0}, "mean_difference": 0.42, "mean_absolute_difference_as_percent_of_the_mean_size": 48.8, "mean_absolute_difference_in_changes_between_members_as_percent_of_their_mean_size": 1.6}, "RPBE against r²SCAN+rVV10": {"on_each_member's_sign": {"agree": 1, "disagree": 1}, "on_each_pair's_order": {"agree": 1, "disagree": 0}, "mean_difference": 0.845, "mean_absolute_difference_as_percent_of_the_mean_size": 98.3, "mean_absolute_difference_in_changes_between_members_as_percent_of_their_mean_size": 0.8}}}, {"quantity": "the adsorption energy, in eV", "methods_and_checks": ["Plane-wave PAW DFT on slabs in the DFT code, with no zero-point terms. A learned potential proposed the structures, r²SCAN+rVV10 converged them, and any other method is a single point on those. This sort of step hasn't been checked against measurements. Where 17 of our saddles' energies from the gas were set against experiments, mostly for small molecules on silicon and metals, r²SCAN+rVV10 was off by 0.38 eV on average (70% of their mean size), and too low in 16. On the same structures the error was 0.30 eV (55%) in rev-vdW-DF2, 0.28 eV (51%) in RPBE. RPBE has no dispersion term, so can put a state that dispersion binds, as it does a large adsorbed molecule, far too high. The methods' agreement is therefore also counted without it."], "members": [{"member": "(000-1), at a surface N atom, with one top atom in four uncovered", "r²SCAN+rVV10": -1.29, "HSE06-D3(BJ)": -1.37, "rev-vdW-DF2": -1.08, "RPBE": -0.43, "ωB97M-V": -1.17}, {"member": "(0001), at a surface Al atom, with one top atom in four uncovered", "note": "Its own record lists a doubt.", "r²SCAN+rVV10": -2.94, "HSE06-D3(BJ)": -2.99, "rev-vdW-DF2": -2.53, "RPBE": -2.06, "ωB97M-V": -2.64}], "agreement": {"margin": 0.03, "all methods but RPBE": {"on_each_member's_sign": {"agree": 2, "disagree": 0}, "on_each_pair's_order": {"agree": 1, "disagree": 0}}, "all methods": {"on_each_member's_sign": {"agree": 2, "disagree": 0}, "on_each_pair's_order": {"agree": 1, "disagree": 0}}, "HSE06-D3(BJ) against r²SCAN+rVV10": {"on_each_member's_sign": {"agree": 2, "disagree": 0}, "on_each_pair's_order": {"agree": 1, "disagree": 0}, "mean_difference": -0.065, "mean_absolute_difference_as_percent_of_the_mean_size": 3.1, "mean_absolute_difference_in_changes_between_members_as_percent_of_their_mean_size": 1.8}, "rev-vdW-DF2 against r²SCAN+rVV10": {"on_each_member's_sign": {"agree": 2, "disagree": 0}, "on_each_pair's_order": {"agree": 1, "disagree": 0}, "mean_difference": 0.31, "mean_absolute_difference_as_percent_of_the_mean_size": 14.7, "mean_absolute_difference_in_changes_between_members_as_percent_of_their_mean_size": 12.1}, "ωB97M-V against r²SCAN+rVV10": {"on_each_member's_sign": {"agree": 2, "disagree": 0}, "on_each_pair's_order": {"agree": 1, "disagree": 0}, "mean_difference": 0.21, "mean_absolute_difference_as_percent_of_the_mean_size": 9.9, "mean_absolute_difference_in_changes_between_members_as_percent_of_their_mean_size": 10.9}, "RPBE against r²SCAN+rVV10": {"on_each_member's_sign": {"agree": 2, "disagree": 0}, "on_each_pair's_order": {"agree": 1, "disagree": 0}, "mean_difference": 0.87, "mean_absolute_difference_as_percent_of_the_mean_size": 41.1, "mean_absolute_difference_in_changes_between_members_as_percent_of_their_mean_size": 1.2}}}]}